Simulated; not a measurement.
{"formula": "MgAg12In3", "space_group": "P4/mmm", "property": "orbital make-up of the electronic states", "method": {"name": "r²SCAN, with Löwdin's projections of the states", "program": "our DFT code", "known_error": "In our tests on 61 crystals, our DFT code and VASP agreed within 0.05 eV on a centre and 1 point on a share nine times in ten, but another choice of orbitals often changes a share by 10 to 60% of itself, and typically moves a centre by 0.1 eV, or by 0.3 for an early metal's d and 0.7 for a metal's p."}, "notes": ["Our DFT code projects the states on free atoms' orbitals, made orthogonal by Löwdin's method, and our own script averages over energy, so counts and shares are approximate.", "A shell's centre is the mean energy of the middle 80% of its filled states, over all its element's atoms, and its marks are the means around their 10% and 90% points. Its count includes its share of the bonds, so a formally empty shell has one too.", "Energies are from the Fermi level, and states are counted down to −12 eV, or −17 for In 5s and In 5p. A shell may have gaps between its marks, so its centre is a mean and needn't be a level. Weight in a distant band can pull a mark far out, and the centre too.", "Densities of states are of both spins, and are converged to about 5%, except beside narrow peaks and in dips. Those at the Fermi level are averaged over about 0.1 eV, so beside a steep edge they take in its tail.", "These states are calculated without spin–orbit coupling, which would split In 5p."], "caution": "Some of these results are doubtful; see the notes after them.", "structure": {"cell": {"a": 4.2, "c": 16.438}, "sites": [["Mg", "1a", 0, 0, 0], ["Ag", "1c", 0.5, 0.5, 0], ["Ag", "1d", 0.5, 0.5, 0.5], ["Ag", "2h", 0.5, 0.5, 0.2478], ["Ag", "4i", 0, 0.5, 0.1214], ["Ag", "4i", 0, 0.5, 0.3736], ["In", "1b", 0, 0, 0.5], ["In", "2g", 0, 0, 0.2469]], "relaxed_in": "r²SCAN", "starting_structure": "a calculated one from the Alexandria database"}, "values": {"filled_shells": {"Ag 4d": {"electrons_per_atom": 9.8, "centre_eV": -5.11, "lower_mark_eV": -6.2, "upper_mark_eV": -3.9}, "In 5s": {"electrons_per_atom": 1.4, "centre_eV": -5.94, "lower_mark_eV": -8.4, "upper_mark_eV": -1.4}, "In 5p": {"electrons_per_atom": 2.6, "centre_eV": -3.33, "lower_mark_eV": -6.5, "upper_mark_eV": -0.4}}, "states_at_the_fermi_level_per_eV_per_atom": 0.28, "mean_states_per_eV_per_atom_in_ranges_from_the_fermi_level": {"−1.5 to 0 eV": 0.29, "−0.3 to 0 eV": 0.3, "0 to 0.3 eV": 0.28, "0 to 1.5 eV": 0.26}, "shares_at_the_fermi_level_percent": {"In 5p": 38, "Ag 4d": 12, "In 5s": 7, "the rest": 43}, "states_at_the_fermi_level_per_eV_per_atom_of_its_element": {"Ag 4d": 0.044, "In 5s": 0.1, "In 5p": 0.58}}, "ground_state": {"method": "r²SCAN", "program": "our DFT code", "energy_above_hull_meV_per_atom": 9, "magnetic_order": "none"}, "notes_on_the_results": {"notes": ["Within 1.5 eV of the Fermi level the density of states, per eV and atom and averaged over about 0.1 eV, is highest (0.32) at −1.10 eV. Within 1.5 eV of the Fermi level it is lowest (0.23) at +0.95 eV.", "The rest of the states lies in shells that aren't named, such as most elements' outer s, or in no orbital, as between the atoms. At the Fermi level it is so large that the named shells are a poor description. Most metals' empty p shells aren't projected on, so their neighbours' counts and shares take in part of that weight."]}, "run_times": {"this_property": ["Our DFT code, r²SCAN single point with density of states (16 atoms, 243 k-points, 1,024-point k-mesh for the density of states): 29 s on 16 vCPUs (AMD EPYC)."]}}